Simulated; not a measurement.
{"title": "Dissociative adsorption, on bare monoclinic ZrO₂(-111): N₂H₄ dissociates at a bond to H", "sort": "dissociative adsorption", "process": "Steps of this sort occur in chemical vapour and atomic layer deposition. These molecules and this surface are one of many combinations that were calculated for comparison, and need not be a working process.", "equation": "N₂H₄ → NHNH₂* + H*", "notation": "A star marks what is bound to the surface.", "surface": "bare monoclinic ZrO₂(-111)", "molecules": ["N₂H₄, hydrazine"], "series": [{"series": "on several surfaces: N₂H₄ dissociates at a bond to H", "what_changes": "the surface", "here": "bare monoclinic ZrO₂(-111)"}, {"series": "on bare monoclinic ZrO₂(-111): HY dissociates at a bond to H", "what_changes": "the molecule HY", "here": "N₂H₄"}], "method": {"slab": "The slab was cut from the bulk crystal, with 3 trilayers, of which the lowest is held. Its back is bare and relaxed. The cell has r²SCAN+rVV10's own lattice constants. For this record DFT relaxed all but the 36 held atoms of the slab's 108 (Zr₃₆O₇₂), in a periodic cell of 11.97 by 12.18 Å at 114° (1.33 nm²) that is 25 Å high. Any DFT that went into making the slab beforehand, as for its lattice constants, was done in our DFT code, another plane-wave PAW code.", "dft": "Plane-wave PAW DFT in VASP 6.6.1, with a cutoff of 500 eV, the Γ point alone, Gaussian smearing of 0.01 eV and a dipole correction. Each gas is one molecule in a box, at the same cutoff. The PAW datasets are VASP's H_GW, N_GW_new, O_GW_new and Zr_sv_GW, whose projectors are applied in real space on slabs. Structures were converged on r²SCAN+rVV10's own forces, to 0.03 eV/Å unless a doubt says otherwise, by our optimiser, in which a learned potential only chooses the next point. Each energy is then a single point from a fresh start, with its total moment held at a whole number. Where a closed shell on a slab had orbitals that polarise easily, or a narrow gap, a start with opposed moments was tried too, and a triplet if that won, if the gap was narrow or, in r²SCAN+rVV10, if one atom had filled and empty levels close together. A molecule with a small gap was tried at other total moments. Other methods began from r²SCAN+rVV10's moments, and on a slab kept an open shell's total. The lowest state is given, and that search can miss a lower one. The values in HSE06-D3(BJ), rev-vdW-DF2 and RPBE are such single points on r²SCAN+rVV10's structures, and not those methods' own minima or saddles. RPBE has no dispersion term, so can put a state that dispersion binds, as it does a large adsorbed molecule, far too high. Short launches in RPBE start each run, seed its spins, and print the charges of r²SCAN+rVV10's orbitals, which they then hold still. Their energies and forces, of which VASP can warn, aren't used.", "search": "Paths were searched with the potential PET-MAD (PET-MAD-S 1.6, learned from r²SCAN without spin), with D3(BJ) added. From 8 choices of reacting atoms it relaxed 198 poses with the bonds half made, tried to climb from 32 of them to saddles, and drove the bonds from 20 other starts, and found 46 paths, repeats included. The choices were of these sorts: with the molecule's H brought to an O atom bonded to two Zr, and its N to a Zr atom bonded to six O, across the bond between those; with the molecule's H brought to an O atom bonded to two Zr, and its N to a Zr atom bonded to six O; with the molecule's H brought to an O atom bonded to three Zr, and its N to a Zr atom bonded to six O, across the bond between those; with the molecule's H brought to an O atom bonded to three Zr, and its N to a Zr atom bonded to six O; with the molecule's H brought to an O atom bonded to four Zr, and its N to a Zr atom bonded to six O; with the molecule's H brought to an O atom bonded to four Zr, and its N to a Zr atom bonded to six O, across the bond between those. A second learned potential made 163 further searches for saddles and relaxed 200 poses of the adsorbed gas. 7 of the lowest paths were then tried in DFT. The record gives one that runs downhill from the gas if there is one, and otherwise the lowest, preferring those without side reactions. Each saddle has a negative curvature in DFT, and was followed down on both sides. A lower path, or another reaction altogether, may exist. Any barrier between the gas and the path's start wasn't searched for in DFT.", "zero_point_terms": "They are harmonic, from the vibrations of 16 atoms at and around the reacting bonds, with all the others held. Each is for r²SCAN+rVV10's own states, and needn't suit a method whose value is between others. DFT's are from central differences of 0.03 Å, which soften the turning of an X–H, so that a free H₂'s or HF's reads up to about 200i cm⁻¹. "}, "known_errors": ["This sort of step missed our check against measurements. Against 2 measured activation energies of water's and methanol's sticking on Si(001), with zero-point terms added, r²SCAN+rVV10 was off by 0.45 eV on average (123% of their mean size), and too low in each. On the same structures the error was 0.27 eV (74%) in HSE06-D3(BJ), 0.33 eV (92%) in rev-vdW-DF2, 0.15 eV (40%) in RPBE. An apparent activation energy of sticking is only a rough measure of the saddle's energy from the gas. No precursor was checked. These checks, and any counts of repeated searches, are from calculations in our DFT code, another code. On our DFT code's structures for 81 cases, VASP's barriers and energies differed from that code's by a mean 0.016 eV in r²SCAN+rVV10 (1.4% of their mean size), by 0.009 eV or less in HSE06-D3(BJ) and RPBE (under 1%), and by 0.031 eV in rev-vdW-DF2 (3%). In the 38 quickest of 64 cases that were repeated whole, r²SCAN+rVV10's values differed by a median 0.013 eV (1%). But three of those searches ended with another path or site, and had values up to fourfold, or 1.5 eV, apart.", "In 97 random steps of this kind, searched with one potential, a second search with twice the tries found a path more than 0.1 eV lower, or one with no barrier, in 16, where barriers averaged 0.9 eV. Three slower ones hadn't ended, and neither search can find a mechanism that wasn't among its routes.", "In our DFT code, a finer k-mesh moved barriers and reaction energies by under 0.01 eV on average (under 1%), and by 0.17 eV at most.", "Energies are electronic ones, extrapolated to no smearing, with no zero-point, thermal or entropy terms and no spin–orbit coupling. They hold for this slab and coverage, and the slab's size wasn't varied for this case."], "doubts": ["Some of these results are doubtful; see the notes after them."], "reacting_bonds": {"site_and_mechanism": "with the molecule's H brought to an O atom bonded to two Zr, and its N to a Zr atom bonded to six O", "bonds_to_form": ["H111–O107", "N109–Zr93"], "bonds_to_break": ["H111–N109"]}, "outcome": "One saddle was found on the path.", "values": [{"quantity": "barrier", "definition": "The energy of the saddle less that of the adsorbed complex. The path itself starts 0.53 eV above the latter, and no barrier between those two was calculated.", "eV": {"r²SCAN+rVV10": 1.02, "HSE06-D3(BJ)": 0.94, "rev-vdW-DF2": 0.97, "RPBE": 0.87}, "agreement": "The slab's 3 methods with dispersion span 0.08 eV, or 8% of r²SCAN+rVV10's value.", "zero_point_term_to_add_eV": {"r²SCAN+rVV10": -0.18}}, {"quantity": "saddle's energy from the gas", "definition": "The energy of the saddle less that of the reactants apart. It's negative where the saddle lies below the gas's level.", "eV": {"r²SCAN+rVV10": -0.93, "HSE06-D3(BJ)": -0.93, "rev-vdW-DF2": -0.84, "RPBE": 0.03}, "agreement": "The slab's 3 methods with dispersion agree on the sign, and span 0.09 eV, or 10% of r²SCAN+rVV10's value.", "zero_point_term_to_add_eV": {"r²SCAN+rVV10": -0.07}}, {"quantity": "reverse barrier", "definition": "The energy of the saddle less that of the path's end.", "eV": {"r²SCAN+rVV10": 0.19, "HSE06-D3(BJ)": 0.23, "rev-vdW-DF2": 0.15, "RPBE": 0.25}, "agreement": "The slab's 3 methods with dispersion span 0.08 eV, or 42% of r²SCAN+rVV10's value.", "zero_point_term_to_add_eV": {"r²SCAN+rVV10": -0.1}}, {"quantity": "adsorption energy", "definition": "The energy of the adsorbed complex less that of the reactants apart. It's negative where the gas binds, before it reacts. Only places near the reacting sites were searched.", "eV": {"r²SCAN+rVV10": -1.95, "HSE06-D3(BJ)": -1.87, "rev-vdW-DF2": -1.81, "RPBE": -0.84}, "agreement": "The slab's 3 methods with dispersion agree on the sign, and span 0.14 eV, or 7% of r²SCAN+rVV10's value. RPBE, without dispersion, has the same sign as r²SCAN+rVV10.", "zero_point_term_to_add_eV": {"r²SCAN+rVV10": 0.11}}, {"quantity": "reaction energy", "definition": "The energy of the path's end less that of the reactants apart. It's negative where the step releases energy. The product is the minimum in which this path ends, and may not be the lowest.", "eV": {"r²SCAN+rVV10": -1.12, "HSE06-D3(BJ)": -1.16, "rev-vdW-DF2": -0.98, "RPBE": -0.22}, "agreement": "The slab's 3 methods with dispersion agree on the sign, and span 0.18 eV, or 16% of r²SCAN+rVV10's value. RPBE, without dispersion, has the same sign as r²SCAN+rVV10.", "zero_point_term_to_add_eV": {"r²SCAN+rVV10": 0.02}}, {"quantity": "reaction energy to the lowest product found", "definition": "The same equation's energy, to the lowest product of a separate search over sites and conformers, which a learned potential proposed and DFT relaxed. No path to that product was calculated. This case's series take this value. Its route or site, before it relaxed: with the molecule's H brought to an O atom bonded to two Zr, and its N to a Zr atom bonded to six O, across the bond between those. In it Zr97 is bonded to O73, O76, O94, O107, O100, O103 and N109; O107 is bonded to H111, Zr97 and Zr83; N109 is bonded to H112, N110, Zr97 and Zr90; H111 is bonded to O107.", "eV": {"r²SCAN+rVV10": -1.76, "HSE06-D3(BJ)": -1.69, "rev-vdW-DF2": -1.58, "RPBE": -0.57}, "agreement": "The slab's 3 methods with dispersion agree on the sign, and span 0.18 eV, or 10% of r²SCAN+rVV10's value. RPBE, without dispersion, has the same sign as r²SCAN+rVV10."}], "rate_constants": {"about": "log₁₀ of rates in s⁻¹ over one saddle at one site, by harmonic transition-state theory. Each takes its method's energies, and r²SCAN+rVV10's quantum vibrations of the atoms that the zero-point terms cover, with those under 50 cm⁻¹ raised to that. The spread is that of the methods with dispersion. It isn't the whole error, since tunnelling, other paths, anharmonic motion and the other atoms' entropy are left out. None is given where a barrier is too low for the theory, or from a molecule that the method binds by under 3kT. They haven't been checked against measurements, and aren't rates of growth or etching.", "tables": [{"of": "From the adsorbed complex over the saddle. The molecule can desorb instead, so this doesn't rank gases by how readily they react.", "rates": [{"celsius": 100, "log10_per_second": {"r²SCAN+rVV10": 1.3, "HSE06-D3(BJ)": 2.4, "rev-vdW-DF2": 1.9, "RPBE": 3.4}, "spread_in_decades": 1.1}, {"celsius": 200, "log10_per_second": {"r²SCAN+rVV10": 3.8, "HSE06-D3(BJ)": 4.6, "rev-vdW-DF2": 4.2, "RPBE": 5.4}, "spread_in_decades": 0.8}, {"celsius": 300, "log10_per_second": {"r²SCAN+rVV10": 5.4, "HSE06-D3(BJ)": 6.1, "rev-vdW-DF2": 5.8, "RPBE": 6.7}, "spread_in_decades": 0.7}, {"celsius": 400, "log10_per_second": {"r²SCAN+rVV10": 6.5, "HSE06-D3(BJ)": 7.1, "rev-vdW-DF2": 6.9, "RPBE": 7.7}, "spread_in_decades": 0.6}]}, {"of": "Backwards from the path's end over the saddle.", "rates": [{"celsius": 100, "log10_per_second": {"r²SCAN+rVV10": 11.0, "HSE06-D3(BJ)": 10.4, "rev-vdW-DF2": 11.6, "RPBE": 10.2}, "spread_in_decades": 1.2}, {"celsius": 200, "log10_per_second": {"r²SCAN+rVV10": 11.2, "HSE06-D3(BJ)": 10.8, "rev-vdW-DF2": 11.7, "RPBE": 10.6}, "spread_in_decades": 0.9}, {"celsius": 300, "log10_per_second": {"r²SCAN+rVV10": 11.4, "HSE06-D3(BJ)": 11.0, "rev-vdW-DF2": 11.8, "RPBE": 10.9}, "spread_in_decades": 0.8}, {"celsius": 400, "log10_per_second": {"r²SCAN+rVV10": 11.5, "HSE06-D3(BJ)": 11.2, "rev-vdW-DF2": 11.9, "RPBE": 11.1}, "spread_in_decades": 0.7}]}]}, "notes": ["HSE06-D3(BJ)'s exact exchange is on VASP's coarser grid (PRECFOCK = Fast). "], "states": {"about": "All of these are r²SCAN+rVV10's, unless a key names another method. An atom's number is its place in the cell, and a bonded neighbour is any atom within about 1.3 times the sum of the covalent radii, which at a saddle can be a mere contact. Energies count from the surface before the step, with any arriving gas far away. An imaginary wavenumber is from DFT's curvature along a direction that the optimiser's model gave, so its size is roughly a lower limit. Stiff vibrations are the harmonic ones above 1300 cm⁻¹, of the atoms around the reacting bonds alone. A slab's gap and edges are those of the whole thin slab at its k-points, surface states and underside included, so they aren't the material's own. Where a molecule has no bound empty level, its LUMO is a state of its box. The dipole is the whole cell's, and is positive where its positive end is on top. Bader's charges are from VASP's smooth valence density, in basins that critic2 found, and in tests lay up to 0.23 e from those of our DFT code (about 6% of Si's, and 10% of H's). ", "in_order": [{"state": "the surface before the step", "is": "a minimum", "bonded_neighbours_Å": {"Zr93": "O72 2.02, O105 2.08, O86 2.11, O96 2.17, O81 2.24, O100 2.24", "O107": "Zr83 1.98, Zr97 1.98"}, "bader_charges_e": {"Zr93": 2.65, "O107": -1.21}, "gap_eV": {"r²SCAN+rVV10": 4.16, "HSE06-D3(BJ)": 5.25}, "band_edges_from_the_vacuum_eV": {"r²SCAN+rVV10": {"highest_filled": -6.88, "lowest_empty": -2.72}, "HSE06-D3(BJ)": {"highest_filled": -7.57, "lowest_empty": -2.32}}, "dipole_e_Å": 0.0}, {"state": "the arriving gas", "is": "a molecule of N₂H₄", "lengths_Å": {"H111–N109": 1.02}, "stiff_vibrations_per_cm": [1328, 1666, 1680, 3418, 3430, 3524, 3530], "bonded_neighbours_Å": {"N109": "H112 1.01, H111 1.02, N110 1.43", "H111": "N109 1.02"}, "bader_charges_e": {"N109": -0.81, "H111": 0.4}, "homo_lumo_gap_eV": {"r²SCAN+rVV10": 5.76, "HSE06-D3(BJ)": 6.31}}, {"state": "the adsorbed complex", "is": "a minimum off the path, the lowest that was found with the gas whole, which may lie at another site", "energy_eV": -1.95, "lengths_Å": {"H111–N109": 1.02, "N109–Zr91": 2.48, "N110–Zr89": 2.53}, "stiff_vibrations_per_cm": [1416, 1621, 1668, 3062, 3390, 3447, 3478], "bonded_neighbours_Å": {"Zr89": "O94 2.06, O78 2.13, O80 2.14, O102 2.15, O87 2.17, O68 2.17, N110 2.53", "Zr91": "O70 2.07, O103 2.11, O87 2.12, O94 2.15, O79 2.23, O101 2.28, N109 2.48", "N109": "H111 1.02, H112 1.04, N110 1.45, Zr91 2.48", "N110": "H114 1.02, H113 1.02, N109 1.45, Zr89 2.53", "H111": "N109 1.02"}, "bader_charges_e": {"Zr89": 2.64, "Zr91": 2.65, "N109": -0.91, "N110": -0.88, "H111": 0.44, "sum over the atoms from the gas": 0.09}, "gap_eV": {"r²SCAN+rVV10": 4.13, "HSE06-D3(BJ)": 5.21}, "dipole_e_Å": 0.65, "other_bonds_since_the_reactants": "Zr89–N110 and Zr91–N109 formed"}, {"state": "the path's start", "is": "a minimum", "energy_eV": -1.42, "lengths_Å": {"H111–O107": 2.58, "N109–Zr93": 2.38, "H111–N109": 1.02}}, {"state": "the saddle", "is": "a saddle", "energy_eV": -0.93, "lengths_Å": {"H111–O107": 1.23, "N109–Zr93": 2.21, "H111–N109": 1.31}, "angles_deg": {"N109–H111–O107": 169, "H111–N109–Zr93": 104}, "imaginary_wavenumber_per_cm": 932, "stiff_vibrations_per_cm": [1310, 1428, 1538, 1567, 3378, 3483, 3539], "bonded_neighbours_Å": {"Zr93": "O96 2.07, O105 2.10, O86 2.15, O72 2.18, O81 2.26, N109 2.21, N110 2.33", "O107": "H111 1.23, Zr83 2.11, Zr97 2.11", "N109": "H112 1.01, H111 1.31, N110 1.44, Zr93 2.21", "H111": "O107 1.23, N109 1.31"}, "bader_charges_e": {"Zr93": 2.6, "O107": -1.3, "N109": -0.93, "H111": 0.58, "sum over the atoms from the gas": 0.12}, "gap_eV": {"r²SCAN+rVV10": 3.75, "HSE06-D3(BJ)": 4.8}, "dipole_e_Å": 0.47, "other_bonds_since_the_reactants": "Zr93–N110 formed, and Zr93–O100 parted"}, {"state": "the path's end", "is": "a minimum", "energy_eV": -1.12, "lengths_Å": {"H111–O107": 0.98, "N109–Zr93": 2.09, "H111–N109": 2.13}, "stiff_vibrations_per_cm": [1309, 1600, 3395, 3410, 3487, 3525], "bonded_neighbours_Å": {"Zr93": "N109 2.09, N110 2.31, O105 2.11, O96 2.11, O86 2.17, O81 2.27, O72 2.28", "O107": "H111 0.98, Zr97 2.18, Zr83 2.20", "N109": "H112 1.01, N110 1.42, Zr93 2.09", "H111": "O107 0.98"}, "bader_charges_e": {"Zr93": 2.59, "O107": -1.36, "N109": -0.91, "H111": 0.66, "sum over the atoms from the gas": 0.16}, "gap_eV": {"r²SCAN+rVV10": 3.41, "HSE06-D3(BJ)": 4.44}, "dipole_e_Å": 0.37, "other_bonds_since_the_reactants": "Zr93–N110 formed, and Zr93–O100 parted"}]}, "structures": {"about": "Positions in Å of the reacting groups and the atoms that hold them, with the vacuum along +z. The slab is periodic in its plane, so two bonded atoms may be printed a cell apart. The minima and saddles are r²SCAN+rVV10's.", "the path's start": "O72 -1.09 6.63 11.68; O81 -3.18 7.46 12.90; Zr83 2.10 9.25 13.38; O86 0.89 7.58 13.62; Zr93 -1.16 7.02 13.74; O96 0.11 5.24 13.90; Zr97 -0.53 10.98 13.89; O100 -1.76 9.15 14.25; O105 -2.36 5.42 14.40; O107 0.96 10.04 14.82; N109 -0.71 7.27 16.06; N110 -1.95 7.23 16.79; H111 -0.32 8.21 16.11; H112 -0.02 6.60 16.41; H113 -1.77 7.13 17.79; H114 -2.46 6.41 16.46", "the saddle": "O72 -1.11 6.57 11.70; O81 -3.04 7.57 13.04; Zr83 2.07 9.22 13.30; O86 0.91 7.55 13.35; Zr93 -1.06 6.84 13.86; O96 0.17 5.19 13.96; Zr97 -0.65 11.08 13.90; O100 -2.11 9.84 14.70; O105 -2.34 5.26 14.39; O107 0.77 9.83 14.84; N109 -0.30 7.73 15.74; N110 -1.71 7.61 15.96; H111 0.20 8.88 15.37; H112 0.24 7.34 16.50; H113 -2.13 8.53 16.10; H114 -1.95 6.92 16.67", "the path's end": "O72 -1.10 6.61 11.70; O81 -3.07 7.54 13.04; Zr83 2.13 9.19 13.26; O86 0.92 7.57 13.55; Zr93 -1.10 6.88 13.96; O96 0.14 5.17 13.89; Zr97 -0.67 11.08 13.87; O100 -2.01 9.71 14.61; O105 -2.36 5.25 14.39; O107 0.87 9.94 14.91; N109 -0.56 7.39 15.91; N110 -1.98 7.44 16.03; H111 0.46 9.18 15.37; H112 -0.08 7.15 16.78; H113 -2.32 8.36 16.27; H114 -2.40 6.68 16.55"}, "notes_on_the_results": {"doubts": ["The path's start lies 0.53 eV above the adsorbed complex. No path up to it was converged, so a higher saddle may lie there. Or a much easier way may start from that complex."]}, "run_times": ["search for the step's paths with the learned potential PET-MAD and D3(BJ) (114 atoms): 2,677 s on 16 vCPUs (Intel Xeon).", "first guesses at the step's saddles with the learned potential PET-MAD and D3(BJ) (114 atoms): 239 s on 16 vCPUs (Intel Xeon).", "searches for saddles and their ends with a learned potential, and not DFT, 3 runs (114 atoms): 22 to 260 s each on one shared H100.", "turning groups about their bonds, with no energies: 2 s on 4 vCPUs (AMD EPYC).", "relaxations with a learned potential, and not DFT, 2 runs (114 atoms): 23 to 57 s each on one shared H100.", "checks of the proposed structures with the learned potential PET-MAD and D3(BJ), 2 runs (114 atoms): 22 to 274 s each on 8 vCPUs (Intel Xeon).", "r²SCAN+rVV10 relaxation in VASP, with the learned potential PET-MAD choosing the steps, 8 runs (108 to 114 atoms): 449 to 774 s each on 32 vCPUs (AMD EPYC, Intel Xeon).", "r²SCAN+rVV10 single point in VASP, after a rough start in RPBE, 11 runs (108 to 114 atoms): 288 to 657 s each on 32 vCPUs (AMD EPYC, Intel Xeon).", "r²SCAN+rVV10 relaxation of a molecule in VASP, with the learned potential PET-MAD choosing the steps (6 atoms): 188 s on 8 vCPUs (AMD EPYC).", "r²SCAN+rVV10 single point of a molecule in VASP, after a rough start in RPBE (6 atoms): 118 s on 8 vCPUs (AMD EPYC).", "r²SCAN+rVV10 search for saddles and their ends in VASP, with the learned potential PET-MAD choosing the steps (114 atoms): 16,198 s on 32 vCPUs (AMD EPYC).", "search for the lowest product with the learned potential PET-MAD and D3(BJ) (114 atoms): 466 s on 16 vCPUs (AMD EPYC).", "rev-vdW-DF2 single point in VASP, after a rough start in RPBE, 5 runs (108 to 114 atoms): 318 to 388 s each on 16 vCPUs (AMD EPYC, Intel Xeon).", "RPBE single point in VASP, after a rough start in RPBE, 5 runs (108 to 114 atoms): 276 to 333 s each on 16 vCPUs (AMD EPYC, Intel Xeon).", "HSE06-D3(BJ) single point in VASP, after a rough start in RPBE, 5 runs (108 to 114 atoms): 674 to 1,053 s each on 32 vCPUs (AMD EPYC, Intel Xeon).", "rev-vdW-DF2 single point of a molecule in VASP, after a rough start in RPBE (6 atoms): 43 s on 8 vCPUs (AMD EPYC).", "RPBE single point of a molecule in VASP, after a rough start in RPBE (6 atoms): 24 s on 8 vCPUs (AMD EPYC).", "HSE06-D3(BJ) single point of a molecule in VASP, after a rough start in RPBE (6 atoms): 35 s on 8 vCPUs (AMD EPYC).", "r²SCAN+rVV10 force constants by finite differences in VASP, 4 runs (108 to 114 atoms): 12,205 to 15,920 s each on 32 vCPUs (AMD EPYC, Intel Xeon).", "r²SCAN+rVV10 force constants by finite differences in VASP (6 atoms): 969 s on 8 vCPUs (AMD EPYC)."]}